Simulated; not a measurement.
{"material": "LaC₂ on Ge(111)", "family": "metallic compounds on silicon and germanium", "design": {"semiconductor": "Ge", "face": "(111)", "contact": "LaC2"}, "name": "LaC₂ on Ge(111)", "semiconductor": "Ge", "semiconductor_face": "(111)", "contact": "LaC2", "contact_structure": "relaxed from COD 4124622", "contact_space_group": "I4/mmm", "spin": "none, so any magnetic order is left out", "terminating_element": null, "segregated_element": null, "method": "Periodic cells of alternating semiconductor and contact, each with two interfaces and its own orientation of the contact, which takes the strain. The learned potential PET-MAD chose each cell's endings and arrangement. Our DFT code then relaxed all but the semiconductor's middle in r²SCAN (PAW, 480 eV). A barrier joins r²SCAN's Fermi level to the bulk's HSE06 band edges through the electrostatic potential in that middle, with spin–orbit coupling in the valence edge. It and the interface energy are means of the cell's two interfaces. The interface energy is against the bulk semiconductor and the strained contact, whose strain energy is the learned potential's, at the chemical potentials given, which are in the middle of any range that is left free, and against the pure element for any added atoms. That with no reservoir has each cell at the potentials that favour it least, of those that the two crystals allow. A relaxation has settled once its forces are under 0.12 eV/Å and the next step promises under 0.03 eV, or once they are under 0.35 eV/Å and two steps have gained under 0.03 eV.", "check_against_measurements": {"summary": "This method failed its comparison with measurements on such contacts. Against published barriers of 12 compound contacts on Si and Ge, half of them sputtered nitrides and most with one reading, it was 0.30 eV off (root mean square). The difference between two contacts was 0.36 eV off, which is worse than the 0.26 eV of predicting none, and had the right sign in only 7 of 18 pairs that differ by 0.2 eV or more. Three of the nitrides, including the worst miss, had an amorphous layer at the interface, which the calculation lacks, but it fails without them too. SiGe and interface energies are unchecked. So these values are this method's, and aren't known to be a real contact's.", "properties": {}}, "known_limit": "In the comparison with measurements, six of the seven contacts on Ge whose electron barriers were calculated under 0.35 eV measure 0.49 to 0.60 eV. So a low calculated electron barrier on Ge, or a high one for holes, is probably not a real contact's.", "notes": ["every interface is clean and at 0 K; the search lets the outer 3 to 4 Å of each crystal mix, which for a reactive metal can take up most or all of the contact, as that may be only 11 Å thick", "the search is short and can miss the lowest arrangement, and the barriers have no image lowering or band bending", "the k-mesh is shifted to leave out the zone's centre, so states at a band's very edge aren't sampled; a negative barrier means that the Fermi level lies in the band, and its size is rough", "VASP supplied the band edges' small steps from the k-mesh to the true extrema, and the spin–orbit shift"], "caution": "Some of these results are doubtful; see the notes after them.", "electron_barrier_eV": 0.38, "hole_barrier_eV": 0.28, "hse06_band_gap_eV": 0.65, "interface_energy_J_per_m2": -0.12, "interface_energy_with_no_reservoir_J_per_m2": 0.29, "values_are": "means over the cells", "cells_without_a_result": 0, "barrier_standard_error_eV": 0.09, "barrier_standard_error_is": "from these cells' scatter", "chemical_potentials_against_the_elements_eV": {"Ge": 0.0, "La": -0.6, "C": -0.3}, "cells": [{"contact_face": "(101)", "contact_strains_percent": [4.6, 0.5], "area_angstrom2": 111.6, "formula": "C56Ge122La38", "electron_barrier_eV": 0.39, "hole_barrier_eV": 0.27, "interface_energy_J_per_m2": -0.2, "rough_electron_barriers_at_the_semiconductors_upper_and_lower_faces_from_the_field_in_its_middle_eV": [0.46, 0.32], "k_mesh": [4, 2, 1], "largest_force_eV_per_angstrom": 0.065, "relaxation_settled": true, "thickest_mixed_layer_angstrom": 1.8, "contact_atoms": 94, "contact_atoms_over_3.6_angstrom_from_the_semiconductors": 76, "structure_from_the_learned_potential": {"lattice_angstrom": [[-8.027, 0.0, 0.0], [4.013, -13.902, 0.0], [0.785, -5.723, 41.005]], "species": ["La", "La", "La", "La", "La", "La", "La", "C", "C", "C", "C", "C", "C", "C", "C", "C", "C", "C", "C", "C", "C", "La", "La", "La", "La", "La", "La", "La", "Ge", "Ge", "Ge", "Ge", "Ge", "Ge", "Ge", "Ge", "Ge", "Ge", "Ge", "Ge", "Ge", "La", "La", "Ge", "Ge", "Ge", "Ge", "Ge", "Ge", "Ge", "Ge", "Ge", "Ge", "Ge", "Ge", "Ge", "Ge", "Ge", "Ge", "Ge", "Ge", "Ge", "Ge", "Ge", "Ge", "Ge", "Ge", "Ge", "Ge", "Ge", "Ge", "Ge", "Ge", "Ge", "Ge", "Ge", "Ge", "Ge", "Ge", "Ge", "Ge", "Ge", "Ge", "Ge", "Ge", "Ge", "Ge", "Ge", "Ge", "Ge", "Ge", "Ge", "Ge", "Ge", "Ge", "Ge", "Ge", "Ge", "Ge", "Ge", "Ge", "Ge", "Ge", "Ge", "Ge", "Ge", "Ge", "Ge", "Ge", "Ge", "Ge", "Ge", "Ge", "Ge", "Ge", "Ge", "Ge", "Ge", "Ge", "Ge", "Ge", "Ge", "Ge", "Ge", "Ge", "Ge", "Ge", "Ge", "Ge", "Ge", "Ge", "Ge", "Ge", "Ge", "Ge", "Ge", "Ge", "Ge", "Ge", "La", "Ge", "Ge", "Ge", "Ge", "Ge", "Ge", "Ge", "Ge", "Ge", "Ge", "Ge", "Ge", "Ge", "La", "La", "La", "La", "La", "La", "La", "C", "C", "C", "C", "C", "C", "C", "C", "C", "C", "C", "C", "C", "C", "La", "La", "La", "La", "La", "La", "La", "C", "C", "C", "C", "C", "C", "C", "C", "C", "C", "C", "C", "C", "C", "La", "La", "La", "La", "La", "La", "La", "C", "C", "C", "C", "C", "C", "C", "C", "C", "C", "C", "C", "C", "C"], "cartesian_positions_angstrom": [[-0.374, -7.619, -17.351], [-4.428, -5.591, -17.304], [-4.339, -9.599, -17.336], [-0.354, -11.586, -17.304], [-0.452, -3.58, -17.254], [-4.48, -1.598, -17.224], [3.597, -13.551, -17.237], [1.401, -9.655, -16.1], [1.228, -5.635, -16.048], [-2.652, -11.561, -15.989], [-2.679, -7.615, -15.999], [-2.742, -3.524, -15.916], [1.295, -13.549, -15.878], [-6.852, -1.566, -15.852], [0.069, -5.61, -15.467], [0.255, -9.635, -15.48], [-3.842, -7.604, -15.442], [-3.9, -3.57, -15.349], [-3.782, -11.583, -15.365], [0.153, -13.552, -15.27], [0.082, -1.572, -15.162], [1.818, -7.639, -14.338], [-6.212, -3.705, -14.174], [-1.931, -9.579, -14.164], [1.954, -11.512, -14.158], [-2.233, -5.579, -14.119], [-2.104, -13.472, -13.967], [-2.277, -1.599, -13.904], [-5.043, -1.721, -12.357], [-4.946, -5.842, -12.356], [-4.294, -9.533, -12.23], [-0.817, -7.453, -12.155], [-0.295, -11.53, -12.058], [-0.107, -5.072, -11.785], [-3.249, -7.36, -11.37], [0.4, -13.888, -11.318], [3.77, -12.985, -11.276], [-2.141, -3.505, -11.206], [-2.568, -11.07, -11.102], [-4.601, -3.797, -11.102], [2.092, -11.097, -10.96], [0.463, -2.18, -10.769], [1.734, -7.932, -10.434], [-0.014, -13.909, -8.778], [-3.907, -6.978, -8.731], [3.972, -13.766, -8.72], [-1.948, -3.408, -8.697], [-2.086, -10.48, -8.704], [-5.797, -3.55, -8.696], [-0.152, -6.789, -8.685], [1.937, -10.476, -8.52], [-0.122, -9.205, -7.831], [-1.996, -12.75, -7.803], [-6.004, -5.83, -7.793], [0.096, -2.296, -7.787], [-3.929, -2.262, -7.781], [-4.018, -9.28, -7.789], [-2.062, -5.687, -7.76], [1.93, -12.792, -7.75], [0.0, -2.317, -5.325], [2.007, -12.744, -5.325], [0.0, -9.268, -5.325], [-4.013, -2.317, -5.325], [-2.007, -12.744, -5.325], [-4.013, -9.268, -5.325], [-6.02, -5.793, -5.325], [-2.007, -5.793, -5.325], [-6.02, -1.158, -4.506], [-4.013, -11.585, -4.506], [2.007, -8.11, -4.506], [-2.007, -1.158, -4.506], [0.0, -11.585, -4.506], [-2.007, -8.11, -4.506], [-4.013, -4.634, -4.506], [0.0, -4.634, -4.506], [-6.02, -1.158, -2.048], [-4.013, -11.585, -2.048], [2.007, -8.11, -2.048], [-2.007, -1.158, -2.048], [0.0, -11.585, -2.048], [-2.007, -8.11, -2.048], [-4.013, -4.634, -2.048], [0.0, -4.634, -2.048], [-4.013, 0.0, -1.229], [-2.007, -10.427, -1.229], [-4.013, -6.951, -1.229], [0.0, 0.0, -1.229], [2.007, -10.427, -1.229], [0.0, -6.951, -1.229], [-2.007, -3.476, -1.229], [-6.02, -3.476, -1.229], [-4.013, 0.0, 1.229], [-2.007, -10.427, 1.229], [-4.013, -6.951, 1.229], [0.0, 0.0, 1.229], [2.007, -10.427, 1.229], [0.0, -6.951, 1.229], [-2.007, -3.476, 1.229], [-6.02, -3.476, 1.229], [2.007, -12.744, 2.048], [0.0, -9.268, 2.048], [-2.007, -5.793, 2.048], [-2.007, -12.744, 2.048], [-4.013, -9.268, 2.048], [-6.02, -5.793, 2.048], [0.0, -2.317, 2.048], [-4.013, -2.317, 2.048], [2.007, -12.744, 4.506], [0.0, -9.268, 4.506], [-2.007, -5.793, 4.506], [-2.007, -12.744, 4.506], [-4.013, -9.268, 4.506], [-6.02, -5.793, 4.506], [0.0, -2.317, 4.506], [-4.013, -2.317, 4.506], [-4.013, -11.585, 5.325], [2.007, -8.11, 5.325], [0.0, -4.634, 5.325], [0.0, -11.585, 5.325], [-2.007, -8.11, 5.325], [-4.013, -4.634, 5.325], [-6.02, -1.158, 5.325], [-2.007, -1.158, 5.325], [-4.007, -4.588, 7.722], [-1.978, -1.095, 7.748], [-1.925, -8.122, 7.772], [0.002, -4.634, 7.782], [-0.014, -11.561, 7.79], [-6.052, -1.174, 7.821], [-4.098, -11.641, 7.825], [2.084, -8.08, 7.849], [-2.014, -3.41, 8.454], [0.003, -13.902, 8.538], [-2.086, -10.456, 8.531], [-6.012, -3.51, 8.658], [-3.754, -6.809, 8.69], [-0.021, -6.915, 8.747], [-0.017, -0.044, 8.792], [1.968, -10.437, 8.797], [-5.654, -7.358, 10.828], [-2.168, -3.601, 10.847], [0.225, -13.837, 10.938], [-2.24, -10.626, 10.941], [-5.9, -3.873, 11.094], [-2.849, -5.96, 11.289], [-0.201, -0.252, 11.307], [1.771, -10.742, 11.315], [-0.503, -6.834, 11.346], [-1.951, -13.007, 11.675], [-4.046, -2.254, 11.794], [-0.041, -2.812, 11.866], [-0.368, -9.341, 11.902], [-4.12, -9.556, 12.158], [1.593, -13.316, 13.677], [-6.349, -1.319, 13.847], [1.458, -5.23, 13.925], [-2.445, -7.46, 13.975], [-2.351, -3.463, 14.045], [-2.361, -11.23, 14.105], [1.596, -9.351, 14.188], [-4.771, -7.252, 15.142], [-0.655, -1.304, 15.103], [-0.598, -13.32, 15.122], [-0.711, -5.402, 15.182], [3.326, -11.437, 15.21], [-4.698, -3.406, 15.196], [-0.687, -9.324, 15.412], [-1.8, -1.355, 15.69], [2.166, -11.419, 15.776], [-5.863, -3.37, 15.753], [-5.892, -7.235, 15.793], [-1.85, -5.434, 15.821], [-1.708, -13.313, 15.789], [-1.872, -9.3, 15.94], [-4.091, -13.328, 17.082], [-4.103, -1.402, 17.071], [-4.154, -5.366, 17.112], [-0.122, -3.378, 17.091], [-0.171, -7.311, 17.159], [-0.113, -11.35, 17.153], [-4.194, -9.328, 17.16], [-2.486, -7.343, 18.544], [1.529, -9.341, 18.523], [-2.441, -11.339, 18.505], [1.634, -13.342, 18.472], [-6.394, -1.402, 18.455], [-2.416, -3.359, 18.464], [1.56, -5.329, 18.514], [-3.646, -7.361, 19.089], [0.392, -9.329, 19.116], [-3.596, -11.306, 19.06], [0.487, -13.323, 19.046], [0.487, -1.406, 19.028], [-3.558, -3.389, 19.047], [0.411, -5.348, 19.083], [2.075, -7.347, 20.447], [-1.919, -9.331, 20.447], [2.131, -11.319, 20.424], [-1.836, -13.312, 20.391], [-1.817, -1.407, 20.386], [-5.86, -3.384, 20.401], [-1.907, -5.366, 20.426], [-0.246, -7.332, 21.808], [-4.233, -9.328, 21.799], [-0.183, -11.323, 21.768], [3.888, -13.313, 21.735], [-4.121, -1.416, 21.709], [-0.135, -3.387, 21.746], [-4.222, -5.367, 21.772], [-1.39, -7.331, 22.388], [2.648, -9.3, 22.375], [-1.328, -11.297, 22.345], [2.733, -13.306, 22.29], [-5.27, -1.413, 22.274], [-1.284, -3.434, 22.308], [-5.362, -5.388, 22.358]]}, "structure_relaxed_in_r2scan": {"lattice_angstrom": [[-8.027, 0.0, 0.0], [4.013, -13.902, 0.0], [0.781, -5.724, 41.092]], "species": ["La", "La", "La", "La", "La", "La", "La", "C", "C", "C", "C", "C", "C", "C", "C", "C", "C", "C", "C", "C", "C", "La", "La", "La", "La", "La", "La", "La", "Ge", "Ge", "Ge", "Ge", "Ge", "Ge", "Ge", "Ge", "Ge", "Ge", "Ge", "Ge", "Ge", "La", "La", "Ge", "Ge", "Ge", "Ge", "Ge", "Ge", "Ge", "Ge", "Ge", "Ge", "Ge", "Ge", "Ge", "Ge", "Ge", "Ge", "Ge", "Ge", "Ge", "Ge", "Ge", "Ge", "Ge", "Ge", "Ge", "Ge", "Ge", "Ge", "Ge", "Ge", "Ge", "Ge", "Ge", "Ge", "Ge", "Ge", "Ge", "Ge", "Ge", "Ge", "Ge", "Ge", "Ge", "Ge", "Ge", "Ge", "Ge", "Ge", "Ge", "Ge", "Ge", "Ge", "Ge", "Ge", "Ge", "Ge", "Ge", "Ge", "Ge", "Ge", "Ge", "Ge", "Ge", "Ge", "Ge", "Ge", "Ge", "Ge", "Ge", "Ge", "Ge", "Ge", "Ge", "Ge", "Ge", "Ge", "Ge", "Ge", "Ge", "Ge", "Ge", "Ge", "Ge", "Ge", "Ge", "Ge", "Ge", "Ge", "Ge", "Ge", "Ge", "Ge", "Ge", "Ge", "Ge", "Ge", "La", "Ge", "Ge", "Ge", "Ge", "Ge", "Ge", "Ge", "Ge", "Ge", "Ge", "Ge", "Ge", "Ge", "La", "La", "La", "La", "La", "La", "La", "C", "C", "C", "C", "C", "C", "C", "C", "C", "C", "C", "C", "C", "C", "La", "La", "La", "La", "La", "La", "La", "C", "C", "C", "C", "C", "C", "C", "C", "C", "C", "C", "C", "C", "C", "La", "La", "La", "La", "La", "La", "La", "C", "C", "C", "C", "C", "C", "C", "C", "C", "C", "C", "C", "C", "C"], "cartesian_positions_angstrom": [[-0.346, -7.615, -17.394], [-4.424, -5.589, -17.374], [-4.314, -9.622, -17.369], [-0.332, -11.576, -17.345], [-0.455, -3.575, -17.301], [-4.505, -1.6, -17.303], [3.58, -13.562, -17.288], [1.45, -9.649, -16.123], [1.252, -5.631, -16.089], [-2.616, -11.558, -16.023], [-2.644, -7.633, -16.045], [-2.733, -3.549, -15.983], [1.297, -13.508, -15.902], [-6.861, -1.578, -15.906], [0.092, -5.594, -15.506], [0.286, -9.622, -15.522], [-3.813, -7.61, -15.5], [-3.905, -3.558, -15.429], [-3.756, -11.607, -15.406], [0.122, -13.556, -15.354], [0.045, -1.579, -15.243], [1.908, -7.628, -14.378], [-6.167, -3.671, -14.248], [-1.871, -9.589, -14.21], [2.012, -11.477, -14.208], [-2.181, -5.574, -14.197], [-2.108, -13.502, -14.07], [-2.329, -1.609, -14.01], [-5.096, -1.702, -12.286], [-5.078, -5.805, -12.275], [-4.267, -9.536, -12.201], [-0.85, -7.489, -12.208], [-0.234, -11.608, -12.063], [-0.029, -5.176, -11.804], [-3.282, -7.318, -11.302], [0.454, -13.945, -11.271], [3.876, -12.96, -11.194], [-2.237, -3.617, -11.24], [-2.48, -11.02, -11.04], [-4.704, -3.774, -11.033], [2.141, -11.109, -10.94], [0.302, -2.203, -10.871], [1.635, -7.979, -10.443], [-0.021, -13.906, -8.777], [-3.95, -6.958, -8.69], [3.997, -13.764, -8.691], [-2.022, -3.415, -8.707], [-2.054, -10.431, -8.651], [-5.867, -3.55, -8.688], [-0.184, -6.772, -8.692], [1.948, -10.492, -8.486], [-0.086, -9.173, -7.802], [-1.98, -12.729, -7.802], [-6.056, -5.83, -7.79], [0.044, -2.294, -7.821], [-3.989, -2.256, -7.786], [-4.02, -9.263, -7.78], [-2.082, -5.676, -7.746], [1.938, -12.813, -7.749], [0.0, -2.317, -5.325], [2.007, -12.744, -5.325], [0.0, -9.268, -5.325], [-4.013, -2.317, -5.325], [-2.007, -12.744, -5.325], [-4.013, -9.268, -5.325], [-6.02, -5.793, -5.325], [-2.007, -5.793, -5.325], [-6.02, -1.158, -4.506], [-4.013, -11.585, -4.506], [2.007, -8.11, -4.506], [-2.007, -1.158, -4.506], [0.0, -11.585, -4.506], [-2.007, -8.11, -4.506], [-4.013, -4.634, -4.506], [0.0, -4.634, -4.506], [-6.02, -1.158, -2.048], [-4.013, -11.585, -2.048], [2.007, -8.11, -2.048], [-2.007, -1.158, -2.048], [0.0, -11.585, -2.048], [-2.007, -8.11, -2.048], [-4.013, -4.634, -2.048], [0.0, -4.634, -2.048], [-4.013, 0.0, -1.229], [-2.007, -10.427, -1.229], [-4.013, -6.951, -1.229], [0.0, 0.0, -1.229], [2.007, -10.427, -1.229], [0.0, -6.951, -1.229], [-2.007, -3.476, -1.229], [-6.02, -3.476, -1.229], [-4.013, 0.0, 1.229], [-2.007, -10.427, 1.229], [-4.013, -6.951, 1.229], [0.0, 0.0, 1.229], [2.007, -10.427, 1.229], [0.0, -6.951, 1.229], [-2.007, -3.476, 1.229], [-6.02, -3.476, 1.229], [2.007, -12.744, 2.048], [0.0, -9.268, 2.048], [-2.007, -5.793, 2.048], [-2.007, -12.744, 2.048], [-4.013, -9.268, 2.048], [-6.02, -5.793, 2.048], [0.0, -2.317, 2.048], [-4.013, -2.317, 2.048], [2.007, -12.744, 4.506], [0.0, -9.268, 4.506], [-2.007, -5.793, 4.506], [-2.007, -12.744, 4.506], [-4.013, -9.268, 4.506], [-6.02, -5.793, 4.506], [0.0, -2.317, 4.506], [-4.013, -2.317, 4.506], [-4.013, -11.585, 5.325], [2.007, -8.11, 5.325], [0.0, -4.634, 5.325], [0.0, -11.585, 5.325], [-2.007, -8.11, 5.325], [-4.013, -4.634, 5.325], [-6.02, -1.158, 5.325], [-2.007, -1.158, 5.325], [-4.012, -4.559, 7.721], [-1.971, -1.086, 7.743], [-1.928, -8.151, 7.777], [0.011, -4.62, 7.779], [-0.006, -11.572, 7.789], [-6.036, -1.142, 7.816], [-4.089, -11.641, 7.82], [2.085, -8.088, 7.85], [-2.007, -3.4, 8.453], [0.024, -13.904, 8.566], [-2.074, -10.481, 8.539], [-6.016, -3.469, 8.641], [-3.731, -6.783, 8.645], [-0.026, -6.907, 8.707], [-0.005, -0.038, 8.775], [1.976, -10.447, 8.794], [-5.652, -7.352, 10.823], [-2.194, -3.621, 10.855], [0.248, -13.828, 10.979], [-2.228, -10.647, 10.954], [-5.936, -3.87, 11.071], [-2.848, -6.011, 11.21], [-0.29, -0.22, 11.278], [1.742, -10.728, 11.316], [-0.51, -6.846, 11.293], [-1.985, -13.047, 11.671], [-4.067, -2.28, 11.815], [-0.062, -2.777, 11.851], [-0.386, -9.317, 11.924], [-4.109, -9.536, 12.141], [1.578, -13.334, 13.721], [-6.374, -1.28, 13.852], [1.459, -5.193, 13.929], [-2.49, -7.494, 13.993], [-2.371, -3.461, 14.06], [-2.39, -11.276, 14.12], [1.584, -9.361, 14.214], [-4.774, -7.255, 15.174], [-0.647, -1.297, 15.134], [-0.587, -13.324, 15.171], [-0.694, -5.421, 15.191], [3.344, -11.435, 15.249], [-4.689, -3.414, 15.223], [-0.682, -9.355, 15.432], [-1.793, -1.405, 15.719], [2.164, -11.4, 15.784], [-5.865, -3.319, 15.762], [-5.905, -7.253, 15.812], [-1.865, -5.457, 15.78], [-1.724, -13.325, 15.808], [-1.876, -9.312, 15.942], [-4.081, -13.325, 17.119], [-4.114, -1.406, 17.089], [-4.148, -5.368, 17.115], [-0.119, -3.381, 17.1], [-0.176, -7.317, 17.151], [-0.108, -11.371, 17.168], [-4.199, -9.337, 17.176], [-2.494, -7.335, 18.546], [1.525, -9.354, 18.538], [-2.434, -11.35, 18.516], [1.638, -13.342, 18.484], [-6.391, -1.396, 18.477], [-2.409, -3.377, 18.476], [1.563, -5.337, 18.515], [-3.644, -7.352, 19.12], [0.389, -9.338, 19.136], [-3.58, -11.312, 19.103], [0.505, -13.334, 19.096], [0.493, -1.418, 19.064], [-3.549, -3.39, 19.07], [0.424, -5.361, 19.113], [2.061, -7.344, 20.455], [-1.928, -9.334, 20.469], [2.135, -11.336, 20.437], [-1.821, -13.313, 20.417], [-1.811, -1.41, 20.416], [-5.859, -3.39, 20.421], [-1.903, -5.367, 20.444], [-0.262, -7.344, 21.829], [-4.249, -9.329, 21.8], [-0.183, -11.337, 21.79], [3.894, -13.331, 21.76], [-4.114, -1.426, 21.734], [-0.132, -3.393, 21.769], [-4.241, -5.358, 21.792], [-1.405, -7.325, 22.42], [2.638, -9.309, 22.396], [-1.321, -11.295, 22.386], [2.744, -13.311, 22.334], [-5.261, -1.41, 22.309], [-1.279, -3.438, 22.346], [-5.376, -5.39, 22.393]]}}, {"contact_face": "(100)", "contact_strains_percent": [5.7, 1.5], "area_angstrom2": 55.8, "formula": "C22Ge60La16", "electron_barrier_eV": 0.53, "hole_barrier_eV": 0.12, "interface_energy_J_per_m2": -0.23, "depth_of_the_deepest_atom_whose_bonding_differs_from_the_bulks_angstrom": 4.1, "k_mesh": [4, 4, 1], "largest_force_eV_per_angstrom": 0.095, "relaxation_settled": true, "thickest_mixed_layer_angstrom": 1.8, "contact_atoms": 38, "contact_atoms_over_3.6_angstrom_from_the_semiconductors": 25, "structure_from_the_learned_potential": {"lattice_angstrom": [[8.027, 0.0, 0.0], [-4.013, 6.951, 0.0], [-0.152, 2.195, 38.269]], "species": ["La", "La", "C", "C", "C", "C", "La", "La", "Ge", "Ge", "Ge", "Ge", "La", "Ge", "Ge", "Ge", "Ge", "Ge", "Ge", "Ge", "Ge", "Ge", "Ge", "Ge", "Ge", "Ge", "Ge", "Ge", "Ge", "Ge", "Ge", "Ge", "Ge", "Ge", "Ge", "Ge", "Ge", "Ge", "Ge", "Ge", "Ge", "Ge", "Ge", "Ge", "Ge", "Ge", "Ge", "Ge", "Ge", "Ge", "Ge", "Ge", "Ge", "Ge", "Ge", "Ge", "Ge", "Ge", "Ge", "Ge", "Ge", "Ge", "Ge", "Ge", "Ge", "Ge", "Ge", "La", "Ge", "Ge", "La", "La", "C", "C", "C", "La", "C", "C", "C", "La", "La", "La", "C", "C", "C", "C", "La", "La", "C", "C", "C", "C", "La", "La", "C", "C", "C", "C"], "cartesian_positions_angstrom": [[-1.53, 3.744, -14.389], [0.495, 0.28, -14.36], [4.064, 2.337, -14.362], [2.933, 1.686, -14.341], [2.048, 5.81, -14.329], [0.926, 5.163, -14.217], [4.65, 0.451, -12.486], [2.718, 3.79, -12.486], [-2.597, 5.452, -12.072], [-0.576, 1.966, -12.068], [3.381, 6.578, -11.021], [5.388, 3.097, -11.017], [0.013, 4.644, -10.623], [2.136, 3.433, -8.862], [4.047, 0.129, -8.858], [-4.021, 6.941, -8.632], [-2.013, 3.468, -8.553], [2.041, 1.175, -7.84], [6.019, 1.139, -7.766], [3.997, 4.636, -7.767], [0.121, 4.701, -7.749], [2.007, 1.158, -5.325], [0.0, 4.634, -5.325], [6.02, 1.158, -5.325], [4.013, 4.634, -5.325], [4.013, 2.317, -4.506], [2.007, 5.793, -4.506], [0.0, 2.317, -4.506], [-2.007, 5.793, -4.506], [4.013, 2.317, -2.048], [2.007, 5.793, -2.048], [0.0, 2.317, -2.048], [-2.007, 5.793, -2.048], [-2.007, 3.476, -1.229], [-4.013, 6.951, -1.229], [2.007, 3.476, -1.229], [0.0, 6.951, -1.229], [6.02, 3.476, 1.229], [4.013, 6.951, 1.229], [2.007, 3.476, 1.229], [0.0, 6.951, 1.229], [0.0, 4.634, 2.048], [2.007, 1.158, 2.048], [4.013, 4.634, 2.048], [6.02, 1.158, 2.048], [0.0, 4.634, 4.506], [2.007, 1.158, 4.506], [4.013, 4.634, 4.506], [6.02, 1.158, 4.506], [2.007, 5.793, 5.325], [4.013, 2.317, 5.325], [-2.007, 5.793, 5.325], [0.0, 2.317, 5.325], [3.992, 2.331, 7.755], [-1.99, 5.801, 7.774], [1.973, 5.804, 7.783], [0.012, 2.326, 7.856], [5.98, 3.484, 8.579], [4.013, 6.899, 8.628], [3.991, 0.052, 8.64], [2.053, 3.51, 8.699], [3.672, 6.139, 10.993], [-1.888, 3.388, 11.038], [3.699, 0.215, 11.093], [2.601, 3.958, 11.14], [0.195, 4.78, 11.584], [5.944, 0.988, 11.817], [0.864, 1.718, 12.004], [-2.77, 4.955, 12.832], [-0.437, 4.309, 13.903], [4.191, 2.322, 14.033], [2.583, 5.994, 14.177], [1.919, 1.112, 14.336], [0.804, 0.459, 14.357], [5.914, 1.079, 16.091], [-1.678, 5.987, 16.069], [4.811, 0.421, 16.109], [2.814, 3.863, 16.12], [3.937, 4.489, 16.14], [0.358, 2.479, 16.138], [2.35, 5.945, 18.071], [4.374, 2.477, 18.062], [0.796, 0.417, 18.103], [-1.207, 3.905, 18.103], [1.91, 1.057, 18.107], [-0.096, 4.551, 18.098], [-1.658, 5.953, 20.017], [0.348, 2.474, 20.028], [4.815, 0.416, 20.021], [2.805, 3.896, 20.023], [5.926, 1.06, 20.019], [3.917, 4.539, 20.023], [2.353, 5.958, 22.008], [4.365, 2.47, 22.004], [0.8, 0.427, 21.935], [-1.2, 3.892, 21.931], [1.921, 1.063, 21.938], [-0.091, 4.547, 21.936]]}, "structure_relaxed_in_r2scan": {"lattice_angstrom": [[8.027, 0.0, 0.0], [-4.013, 6.951, 0.0], [-0.11, 2.235, 38.321]], "species": ["La", "La", "C", "C", "C", "C", "La", "La", "Ge", "Ge", "Ge", "Ge", "La", "Ge", "Ge", "Ge", "Ge", "Ge", "Ge", "Ge", "Ge", "Ge", "Ge", "Ge", "Ge", "Ge", "Ge", "Ge", "Ge", "Ge", "Ge", "Ge", "Ge", "Ge", "Ge", "Ge", "Ge", "Ge", "Ge", "Ge", "Ge", "Ge", "Ge", "Ge", "Ge", "Ge", "Ge", "Ge", "Ge", "Ge", "Ge", "Ge", "Ge", "Ge", "Ge", "Ge", "Ge", "Ge", "Ge", "Ge", "Ge", "Ge", "Ge", "Ge", "Ge", "Ge", "Ge", "La", "Ge", "Ge", "La", "La", "C", "C", "C", "La", "C", "C", "C", "La", "La", "La", "C", "C", "C", "C", "La", "La", "C", "C", "C", "C", "La", "La", "C", "C", "C", "C"], "cartesian_positions_angstrom": [[-1.624, 3.693, -14.359], [0.533, 0.281, -14.387], [4.061, 2.334, -14.374], [2.908, 1.662, -14.39], [2.054, 5.797, -14.368], [0.932, 5.156, -14.243], [4.625, 0.474, -12.51], [2.752, 3.752, -12.515], [-2.553, 5.498, -12.018], [-0.529, 1.965, -12.048], [3.403, 6.594, -11.017], [5.431, 3.114, -11.02], [0.059, 4.645, -10.605], [2.154, 3.423, -8.839], [4.053, 0.129, -8.851], [-4.011, 6.953, -8.628], [-2.017, 3.463, -8.55], [2.054, 1.172, -7.836], [6.024, 1.14, -7.769], [3.999, 4.648, -7.768], [0.114, 4.688, -7.751], [2.007, 1.158, -5.325], [0.0, 4.634, -5.325], [6.02, 1.158, -5.325], [4.013, 4.634, -5.325], [4.013, 2.317, -4.506], [2.007, 5.793, -4.506], [0.0, 2.317, -4.506], [-2.007, 5.793, -4.506], [4.013, 2.317, -2.048], [2.007, 5.793, -2.048], [0.0, 2.317, -2.048], [-2.007, 5.793, -2.048], [-2.007, 3.476, -1.229], [-4.013, 6.951, -1.229], [2.007, 3.476, -1.229], [0.0, 6.951, -1.229], [6.02, 3.476, 1.229], [4.013, 6.951, 1.229], [2.007, 3.476, 1.229], [0.0, 6.951, 1.229], [0.0, 4.634, 2.048], [2.007, 1.158, 2.048], [4.013, 4.634, 2.048], [6.02, 1.158, 2.048], [0.0, 4.634, 4.506], [2.007, 1.158, 4.506], [4.013, 4.634, 4.506], [6.02, 1.158, 4.506], [2.007, 5.793, 5.325], [4.013, 2.317, 5.325], [-2.007, 5.793, 5.325], [0.0, 2.317, 5.325], [3.975, 2.334, 7.748], [-1.99, 5.803, 7.776], [1.944, 5.826, 7.775], [0.001, 2.334, 7.86], [5.959, 3.487, 8.57], [4.0, 6.907, 8.59], [3.971, 0.068, 8.652], [2.039, 3.535, 8.657], [3.653, 6.167, 10.966], [-1.873, 3.381, 11.026], [3.672, 0.231, 11.107], [2.597, 3.954, 11.098], [0.191, 4.787, 11.561], [5.927, 0.987, 11.834], [0.865, 1.746, 12.124], [-2.75, 4.861, 12.877], [-0.413, 4.343, 13.91], [4.175, 2.216, 14.094], [2.677, 5.999, 14.171], [1.937, 1.096, 14.406], [0.813, 0.42, 14.386], [5.927, 1.028, 16.114], [-1.684, 6.013, 16.097], [4.806, 0.396, 16.151], [2.827, 3.844, 16.148], [3.941, 4.494, 16.175], [0.393, 2.473, 16.177], [2.372, 5.948, 18.118], [4.352, 2.457, 18.078], [0.779, 0.432, 18.138], [-1.201, 3.9, 18.112], [1.915, 1.062, 18.121], [-0.081, 4.539, 18.114], [-1.664, 5.967, 20.028], [0.365, 2.464, 20.039], [4.806, 0.415, 20.063], [2.808, 3.882, 20.045], [5.926, 1.053, 20.052], [3.925, 4.534, 20.046], [2.399, 5.948, 22.064], [4.336, 2.494, 22.052], [0.806, 0.43, 21.965], [-1.197, 3.907, 21.962], [1.937, 1.06, 21.986], [-0.081, 4.55, 21.971]]}}, {"contact_face": "(103)", "contact_strains_percent": [2.5, 1.5], "area_angstrom2": 111.6, "formula": "C48Ge112La32", "electron_barrier_eV": 0.21, "hole_barrier_eV": 0.44, "interface_energy_J_per_m2": 0.08, "rough_electron_barriers_at_the_semiconductors_upper_and_lower_faces_from_the_field_in_its_middle_eV": [0.1, 0.32], "k_mesh": [4, 2, 1], "largest_force_eV_per_angstrom": 0.111, "relaxation_settled": true, "thickest_mixed_layer_angstrom": 1.3, "contact_atoms": 80, "contact_atoms_over_3.6_angstrom_from_the_semiconductors": 64, "structure_from_the_learned_potential": {"lattice_angstrom": [[8.027, 0.0, 0.0], [0.0, 13.902, 0.0], [1.533, 5.844, 37.011]], "species": ["C", "C", "C", "C", "La", "La", "La", "La", "C", "C", "C", "C", "C", "C", "C", "C", "La", "La", "La", "La", "Ge", "Ge", "Ge", "Ge", "Ge", "Ge", "Ge", "Ge", "La", "La", "Ge", "Ge", "Ge", "Ge", "Ge", "Ge", "Ge", "Ge", "Ge", "Ge", "Ge", "Ge", "Ge", "Ge", "Ge", "Ge", "Ge", "Ge", "Ge", "Ge", "Ge", "Ge", "Ge", "Ge", "Ge", "Ge", "Ge", "Ge", "Ge", "Ge", "Ge", "Ge", "Ge", "Ge", "Ge", "Ge", "Ge", "Ge", "Ge", "Ge", "Ge", "Ge", "Ge", "Ge", "Ge", "Ge", "Ge", "Ge", "Ge", "Ge", "Ge", "Ge", "Ge", "Ge", "Ge", "Ge", "Ge", "Ge", "Ge", "Ge", "Ge", "Ge", "Ge", "Ge", "Ge", "Ge", "Ge", "Ge", "Ge", "Ge", "Ge", "Ge", "Ge", "Ge", "Ge", "Ge", "Ge", "Ge", "Ge", "Ge", "Ge", "Ge", "Ge", "Ge", "Ge", "Ge", "Ge", "Ge", "Ge", "Ge", "Ge", "Ge", "Ge", "Ge", "Ge", "Ge", "La", "La", "Ge", "Ge", "Ge", "Ge", "Ge", "Ge", "Ge", "Ge", "La", "La", "La", "La", "C", "C", "C", "C", "C", "C", "C", "C", "La", "La", "La", "La", "C", "C", "C", "C", "C", "C", "C", "C", "La", "La", "La", "La", "C", "C", "C", "C", "C", "C", "C", "C", "La", "La", "La", "La", "C", "C", "C", "C", "C", "C", "C", "C", "La", "La", "La", "La", "C", "C", "C", "C"], "cartesian_positions_angstrom": [[3.452, 13.322, -14.944], [5.632, 6.166, -14.974], [1.527, 6.052, -15.034], [7.541, 12.88, -14.859], [3.519, 4.128, -14.649], [5.334, 11.083, -14.621], [1.528, 10.889, -14.657], [7.466, 3.939, -14.535], [7.231, 9.464, -14.429], [3.636, 8.932, -14.325], [5.356, 2.342, -14.079], [0.131, 8.678, -14.032], [1.589, 2.511, -13.847], [6.055, 1.44, -13.512], [0.888, 1.635, -13.22], [3.791, 9.288, -13.098], [3.486, 0.854, -12.785], [5.978, 7.63, -12.915], [1.905, 7.36, -12.889], [7.54, 13.48, -12.381], [2.432, 12.133, -11.881], [5.927, 4.604, -11.224], [6.54, 10.579, -11.159], [2.272, 4.604, -11.168], [4.766, 12.624, -11.075], [1.03, 10.223, -11.085], [8.008, 6.016, -11.014], [4.085, 6.274, -10.871], [0.12, 2.673, -10.721], [3.867, 9.514, -10.525], [8.03, 0.057, -8.975], [4.1, 13.868, -8.833], [5.996, 3.556, -8.7], [8.027, 6.853, -8.654], [2.106, 3.59, -8.65], [6.088, 10.488, -8.612], [1.807, 10.48, -8.586], [4.031, 6.954, -8.476], [2.034, 1.136, -7.931], [6.062, 1.161, -7.872], [3.972, 11.62, -7.804], [6.092, 8.132, -7.794], [1.935, 8.115, -7.787], [7.97, 11.788, -7.753], [0.015, 4.608, -7.732], [4.064, 4.657, -7.706], [6.02, 8.11, -5.325], [2.007, 8.11, -5.325], [8.027, 11.585, -5.325], [6.02, 1.158, -5.325], [4.013, 11.585, -5.325], [2.007, 1.158, -5.325], [8.027, 4.634, -5.325], [4.013, 4.634, -5.325], [0.0, 9.268, -4.506], [4.013, 9.268, -4.506], [2.007, 12.744, -4.506], [0.0, 2.317, -4.506], [6.02, 12.744, -4.506], [4.013, 2.317, -4.506], [2.007, 5.793, -4.506], [6.02, 5.793, -4.506], [8.027, 9.268, -2.048], [4.013, 9.268, -2.048], [2.007, 12.744, -2.048], [8.027, 2.317, -2.048], [6.02, 12.744, -2.048], [4.013, 2.317, -2.048], [2.007, 5.793, -2.048], [6.02, 5.793, -2.048], [2.007, 10.427, -1.229], [6.02, 10.427, -1.229], [4.013, 13.902, -1.229], [2.007, 3.476, -1.229], [0.0, 13.902, -1.229], [6.02, 3.476, -1.229], [4.013, 6.951, -1.229], [0.0, 6.951, -1.229], [2.007, 10.427, 1.229], [6.02, 10.427, 1.229], [4.013, 13.902, 1.229], [2.007, 3.476, 1.229], [8.027, 13.902, 1.229], [6.02, 3.476, 1.229], [4.013, 6.951, 1.229], [8.027, 6.951, 1.229], [4.013, 11.585, 2.048], [0.0, 11.585, 2.048], [6.02, 1.158, 2.048], [4.013, 4.634, 2.048], [2.007, 1.158, 2.048], [0.0, 4.634, 2.048], [6.02, 8.11, 2.048], [2.007, 8.11, 2.048], [4.013, 11.585, 4.506], [8.027, 11.585, 4.506], [6.02, 1.158, 4.506], [4.013, 4.634, 4.506], [2.007, 1.158, 4.506], [8.027, 4.634, 4.506], [6.02, 8.11, 4.506], [2.007, 8.11, 4.506], [6.02, 12.744, 5.325], [2.007, 12.744, 5.325], [0.0, 2.317, 5.325], [6.02, 5.793, 5.325], [4.013, 2.317, 5.325], [2.007, 5.793, 5.325], [0.0, 9.268, 5.325], [4.013, 9.268, 5.325], [4.008, 9.228, 7.724], [8.023, 2.277, 7.722], [0.014, 9.268, 7.742], [3.986, 2.315, 7.741], [2.035, 12.7, 7.857], [1.968, 5.748, 7.856], [5.934, 12.707, 7.87], [6.094, 5.759, 7.869], [4.027, 6.946, 8.568], [7.999, -0.004, 8.564], [6.052, 3.338, 8.684], [5.974, 10.289, 8.694], [2.06, 10.309, 8.726], [1.939, 3.361, 8.724], [3.966, 0.077, 8.704], [0.038, 7.028, 8.702], [4.049, 4.445, 10.736], [7.979, 11.404, 10.735], [4.083, 7.705, 10.945], [7.947, 0.759, 10.939], [3.844, 0.929, 11.058], [0.161, 7.876, 11.058], [5.954, 9.327, 11.208], [6.086, 2.388, 11.193], [2.188, 9.402, 11.264], [1.812, 2.463, 11.259], [6.306, 6.814, 13.169], [5.724, 13.826, 13.206], [2.32, 6.624, 13.212], [1.666, 13.637, 13.238], [4.426, 4.787, 13.297], [7.59, 11.76, 13.272], [0.152, 5.5, 14.196], [3.853, 12.447, 14.135], [4.71, 5.143, 14.504], [7.33, 12.121, 14.483], [2.894, 11.688, 14.532], [1.112, 4.778, 14.656], [5.07, 10.196, 14.852], [6.976, 3.278, 14.982], [2.988, 3.154, 15.076], [1.025, 10.052, 14.936], [5.195, 1.14, 15.36], [6.832, 8.07, 15.292], [1.061, 1.084, 15.276], [2.949, 8.003, 15.212], [0.94, 1.727, 16.395], [7.014, 8.648, 16.429], [5.044, 1.748, 16.489], [3.073, 8.627, 16.341], [0.931, 6.622, 16.848], [7.132, 13.513, 16.791], [4.939, 6.59, 16.824], [3.112, 13.514, 16.759], [1.052, 11.348, 17.152], [6.962, 4.52, 17.238], [5.082, 11.377, 17.117], [2.97, 4.5, 17.297], [1.062, 12.081, 18.204], [6.994, 5.196, 18.331], [5.068, 12.057, 18.204], [2.957, 5.223, 18.36], [0.977, 3.068, 18.665], [7.062, 9.971, 18.687], [4.993, 3.112, 18.729], [3.038, 9.938, 18.617], [0.998, 7.92, 19.112], [7.067, 0.92, 19.11], [5.001, 7.883, 19.127], [3.027, 0.902, 19.009], [1.005, 8.539, 20.243], [6.976, 1.699, 20.122], [5.016, 8.58, 20.205], [3.056, 1.624, 20.067], [1.074, 13.367, 20.472], [7.05, 6.483, 20.635], [5.077, 13.397, 20.467], [2.964, 6.49, 20.653], [0.997, 4.417, 20.935], [7.084, 11.34, 20.935], [4.942, 4.507, 21.022], [2.969, 11.274, 20.858]]}, "structure_relaxed_in_r2scan": {"lattice_angstrom": [[8.027, 0.0, 0.0], [0.0, 13.902, 0.0], [1.528, 5.858, 37.178]], "species": ["C", "C", "C", "C", "La", "La", "La", "La", "C", "C", "C", "C", "C", "C", "C", "C", "La", "La", "La", "La", "Ge", "Ge", "Ge", "Ge", "Ge", "Ge", "Ge", "Ge", "La", "La", "Ge", "Ge", "Ge", "Ge", "Ge", "Ge", "Ge", "Ge", "Ge", "Ge", "Ge", "Ge", "Ge", "Ge", "Ge", "Ge", "Ge", "Ge", "Ge", "Ge", "Ge", "Ge", "Ge", "Ge", "Ge", "Ge", "Ge", "Ge", "Ge", "Ge", "Ge", "Ge", "Ge", "Ge", "Ge", "Ge", "Ge", "Ge", "Ge", "Ge", "Ge", "Ge", "Ge", "Ge", "Ge", "Ge", "Ge", "Ge", "Ge", "Ge", "Ge", "Ge", "Ge", "Ge", "Ge", "Ge", "Ge", "Ge", "Ge", "Ge", "Ge", "Ge", "Ge", "Ge", "Ge", "Ge", "Ge", "Ge", "Ge", "Ge", "Ge", "Ge", "Ge", "Ge", "Ge", "Ge", "Ge", "Ge", "Ge", "Ge", "Ge", "Ge", "Ge", "Ge", "Ge", "Ge", "Ge", "Ge", "Ge", "Ge", "Ge", "Ge", "Ge", "Ge", "Ge", "Ge", "La", "La", "Ge", "Ge", "Ge", "Ge", "Ge", "Ge", "Ge", "Ge", "La", "La", "La", "La", "C", "C", "C", "C", "C", "C", "C", "C", "La", "La", "La", "La", "C", "C", "C", "C", "C", "C", "C", "C", "La", "La", "La", "La", "C", "C", "C", "C", "C", "C", "C", "C", "La", "La", "La", "La", "C", "C", "C", "C", "C", "C", "C", "C", "La", "La", "La", "La", "C", "C", "C", "C"], "cartesian_positions_angstrom": [[3.435, 13.299, -15.101], [5.648, 6.158, -15.117], [1.577, 6.074, -15.176], [7.527, 12.941, -15.016], [3.534, 4.104, -14.88], [5.387, 11.034, -14.759], [1.454, 10.816, -14.749], [7.497, 3.849, -14.677], [7.229, 9.456, -14.451], [3.611, 8.936, -14.37], [5.323, 2.402, -14.197], [0.142, 8.632, -14.079], [1.675, 2.514, -14.023], [6.036, 1.518, -13.59], [0.933, 1.771, -13.263], [3.747, 9.313, -13.148], [3.498, 0.866, -12.989], [5.975, 7.644, -13.089], [1.862, 7.328, -13.018], [7.543, 13.564, -12.572], [2.431, 12.203, -11.921], [5.914, 4.566, -11.152], [6.514, 10.68, -11.12], [2.169, 4.628, -11.096], [4.751, 12.769, -11.078], [0.987, 10.342, -11.064], [7.958, 6.056, -10.997], [4.069, 6.234, -10.92], [0.094, 2.596, -10.826], [3.84, 9.532, -10.593], [8.009, 0.028, -8.995], [4.133, 13.823, -8.786], [5.998, 3.541, -8.66], [8.02, 6.855, -8.657], [2.069, 3.573, -8.632], [6.074, 10.459, -8.587], [1.807, 10.478, -8.575], [4.023, 6.935, -8.532], [2.027, 1.111, -7.951], [6.08, 1.154, -7.846], [3.968, 11.594, -7.783], [6.077, 8.108, -7.795], [1.939, 8.108, -7.794], [7.959, 11.773, -7.757], [0.002, 4.609, -7.724], [4.045, 4.651, -7.717], [6.02, 8.11, -5.325], [2.007, 8.11, -5.325], [8.027, 11.585, -5.325], [6.02, 1.158, -5.325], [4.013, 11.585, -5.325], [2.007, 1.158, -5.325], [8.027, 4.634, -5.325], [4.013, 4.634, -5.325], [0.0, 9.268, -4.506], [4.013, 9.268, -4.506], [2.007, 12.744, -4.506], [0.0, 2.317, -4.506], [6.02, 12.744, -4.506], [4.013, 2.317, -4.506], [2.007, 5.793, -4.506], [6.02, 5.793, -4.506], [8.027, 9.268, -2.048], [4.013, 9.268, -2.048], [2.007, 12.744, -2.048], [8.027, 2.317, -2.048], [6.02, 12.744, -2.048], [4.013, 2.317, -2.048], [2.007, 5.793, -2.048], [6.02, 5.793, -2.048], [2.007, 10.427, -1.229], [6.02, 10.427, -1.229], [4.013, 13.902, -1.229], [2.007, 3.476, -1.229], [0.0, 13.902, -1.229], [6.02, 3.476, -1.229], [4.013, 6.951, -1.229], [0.0, 6.951, -1.229], [2.007, 10.427, 1.229], [6.02, 10.427, 1.229], [4.013, 13.902, 1.229], [2.007, 3.476, 1.229], [8.027, 13.902, 1.229], [6.02, 3.476, 1.229], [4.013, 6.951, 1.229], [8.027, 6.951, 1.229], [4.013, 11.585, 2.048], [0.0, 11.585, 2.048], [6.02, 1.158, 2.048], [4.013, 4.634, 2.048], [2.007, 1.158, 2.048], [0.0, 4.634, 2.048], [6.02, 8.11, 2.048], [2.007, 8.11, 2.048], [4.013, 11.585, 4.506], [8.027, 11.585, 4.506], [6.02, 1.158, 4.506], [4.013, 4.634, 4.506], [2.007, 1.158, 4.506], [8.027, 4.634, 4.506], [6.02, 8.11, 4.506], [2.007, 8.11, 4.506], [6.02, 12.744, 5.325], [2.007, 12.744, 5.325], [0.0, 2.317, 5.325], [6.02, 5.793, 5.325], [4.013, 2.317, 5.325], [2.007, 5.793, 5.325], [0.0, 9.268, 5.325], [4.013, 9.268, 5.325], [4.004, 9.245, 7.727], [8.027, 2.293, 7.723], [0.022, 9.257, 7.73], [3.985, 2.304, 7.728], [2.031, 12.714, 7.84], [1.976, 5.763, 7.839], [5.954, 12.722, 7.873], [6.078, 5.774, 7.87], [4.018, 6.97, 8.597], [8.014, 0.019, 8.593], [6.033, 3.35, 8.644], [5.999, 10.298, 8.654], [2.044, 10.341, 8.688], [1.961, 3.388, 8.679], [3.967, 0.07, 8.719], [0.039, 7.021, 8.716], [4.06, 4.486, 10.815], [7.971, 11.43, 10.824], [4.059, 7.758, 10.971], [7.973, 0.811, 10.96], [3.823, 0.953, 11.042], [0.193, 7.891, 11.043], [5.966, 9.32, 11.131], [6.07, 2.384, 11.114], [2.199, 9.441, 11.199], [1.81, 2.501, 11.186], [6.382, 6.767, 13.203], [5.655, 13.782, 13.244], [2.346, 6.569, 13.337], [1.65, 13.574, 13.351], [4.471, 4.814, 13.34], [7.556, 11.779, 13.333], [0.169, 5.485, 14.194], [3.84, 12.448, 14.136], [4.779, 5.121, 14.559], [7.278, 12.12, 14.552], [2.873, 11.665, 14.55], [1.137, 4.727, 14.639], [5.024, 10.257, 14.934], [7.015, 3.323, 15.076], [2.985, 3.182, 15.131], [1.035, 10.104, 15.024], [5.246, 1.097, 15.406], [6.788, 8.03, 15.34], [1.108, 1.038, 15.373], [2.908, 7.962, 15.315], [0.994, 1.681, 16.496], [6.984, 8.636, 16.46], [5.071, 1.719, 16.526], [3.028, 8.614, 16.431], [0.902, 6.614, 16.867], [7.142, 13.516, 16.832], [4.915, 6.57, 16.825], [3.135, 13.527, 16.793], [1.053, 11.375, 17.229], [6.968, 4.528, 17.318], [5.07, 11.396, 17.206], [2.976, 4.49, 17.331], [1.078, 12.092, 18.297], [6.967, 5.199, 18.418], [5.091, 12.055, 18.305], [2.952, 5.192, 18.413], [0.973, 3.068, 18.726], [7.076, 9.98, 18.733], [4.982, 3.104, 18.764], [3.02, 9.943, 18.663], [0.992, 7.898, 19.115], [7.065, 0.962, 19.128], [4.994, 7.882, 19.091], [3.057, 0.924, 19.032], [1.009, 8.507, 20.254], [6.975, 1.693, 20.177], [5.033, 8.589, 20.16], [3.035, 1.606, 20.116], [1.087, 13.36, 20.572], [7.036, 6.464, 20.681], [5.1, 13.408, 20.565], [2.939, 6.434, 20.671], [0.971, 4.428, 20.956], [7.118, 11.362, 20.941], [4.937, 4.471, 21.05], [2.976, 11.314, 20.879]]}}], "notes_on_the_results": {"notes": ["at electron barriers under 0.28 eV the Fermi level is inside r²SCAN's own conduction band, whose electrons may hold the barrier up", "in 2 of its 3 cells the two crystals have mixed, so the interface isn't abrupt: the barrier there is that of the mixed layer found, and not of the contact's own crystal and face, and the interface energy includes the heat of that reaction, as far as this thin cell and short search let it go", "the search could add or remove atoms at the chemical potentials given, as if from a reservoir, and the interface energy includes what that gained; had the two crystals been their only source, with pure elements left over, the same cells would give 0.29 J/m², or less if those elements reacted in turn"]}, "run_times": ["structure search with the learned potential PET-MAD, 8 runs (98 to 216 atoms): 563 to 1,216 s each on 16 vCPUs (AMD EPYC).", "r²SCAN relaxation in our DFT code, 2 runs (192 to 216 atoms): 200 to 345 s each on 60 vCPUs (AMD EPYC).", "r²SCAN single point in our DFT code (216 atoms): 976 s on 60 vCPUs (AMD EPYC).", "r²SCAN relaxation in our DFT code (98 atoms): 109 s on 16 vCPUs (AMD EPYC).", "r²SCAN single point in our DFT code (98 atoms): 233 s on 16 vCPUs (Intel Xeon).", "r²SCAN single point in our DFT code (192 atoms): 142 s on 60 vCPUs (AMD EPYC)."]}